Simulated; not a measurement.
{"formula": "N2TeSe2", "space_group": "C2/m", "property": "electric field gradients and quadrupole couplings", "method": {"name": "r²SCAN+rVV10", "program": "dft", "known_error": "In our tests on 74 crystals, 83 quadrupole couplings of various elements lay typically 10% from the measured ones, and within 25% four times in five, though small ones can be far off."}, "notes": ["The gradients are for atoms at rest. Vzz is the tensor's principal value of largest size. A coupling is the size of eQVzz/h, for the isotope's tabulated quadrupole moment Q (Stone, IAEA, INDC(NDS)-0833, 2021).", "Spin–orbit coupling is left out, which can move the gradients at and beside Te. In our tests it moved some heavy elements' by next to nothing, and Bi's in Bi₂Se₃ by over half.", "The remaining notes are on the crystal's structure and ground state.", "Without spin–orbit coupling, a narrow gap in r²SCAN+rVV10 of a compound of Sb, Te, Hg or Tl can be too wide as well as too narrow.", "With spin–orbit coupling a gap in r²SCAN+rVV10 is usually too narrow, so it needn't be nearer the real one than the gap without."], "caution": "Some of these results are doubtful; see the notes after them.", "structure": {"cell": {"a": 6.804, "b": 3.933, "c": 10.705, "beta": 115.6}, "sites": [["N", "4i", 0.4481, 0.5, 0.5273], ["Te", "2a", 0, 0, 0], ["Se", "4i", 0.4502, 0, 0.1717]], "relaxed_in": "r²SCAN+rVV10", "starting_structure": "a calculated one from the Alexandria database"}, "values": {"sites": {"N": {"Vzz_1e21_V_per_m2": -11.5, "asymmetry": 0.0, "Vzz_axis": "towards a neighbouring N", "isotope": "14N", "quadrupole_coupling_size_MHz": 5.67, "highest_NQR_line_MHz": 4.25}, "Te": {"Vzz_1e21_V_per_m2": 2.22, "asymmetry": 0.02}, "Se": {"Vzz_1e21_V_per_m2": 0.16, "asymmetry": 0.89}}}, "ground_state": {"method": "r²SCAN+rVV10", "program": "dft", "energy_above_hull_meV_per_atom": 33, "magnetic_order": "none"}, "notes_on_the_results": {"notes": ["By Löwdin's projections, N's p orbital along the axis of Vzz holds 1.35 electrons, and the two across it 0.99 each on average. These counts move charge from anions to cations, so they compare only between sites with like neighbours, and to about 0.03 electron. In our tests such counts followed large changes of a gradient, but not always those of about 10%.", "Where the asymmetry is near 1, Vzz's sign and axis say little.", "The remaining notes are on the crystal's structure and ground state.", "The crystal's relaxation moved far from the starting structure."]}, "run_times": {"this_property": ["r²SCAN+rVV10 single point with electric field gradients (5 atoms, 288 k-points): 11 s on 4 vCPUs (AMD EPYC).", "r²SCAN+rVV10 single point (5 atoms, 288 k-points): 14 s on 4 vCPUs (AMD EPYC).", "Together these used 1.7 vCPU-minutes."]}}